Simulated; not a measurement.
{"formula": "InSe", "space_group": "R3m", "property": "a dopant's or impurity's charge states, levels and formation energy", "of": {"defect": "Bi on Se's site", "site": ["Se", "3a", 0, 0, 0.4938]}, "series": ["Guests on Se's site in InSe (R3m)", "Bi on Se's site in different crystals"], "results": {"r²SCAN+rVV10": {"method": {"name": "r²SCAN+rVV10 supercell at one k-point, searched from several starting structures in PBEsol, corrected for its size, and set against HSE06's band edges, with the energies of the states that are stable or nearly so from a larger supercell of 128 atoms at four k-points", "program": "VASP 6.6.1 for the supercells and the alignment of the band edges, and our DFT code for the host's permittivities, gap in HSE06 and competing phases, with our own scripts for the search, the relaxations and the size correction", "known_error": "As it's run here, 23 levels of single acceptors were 0.20 eV from measured ones on average, or 48% of their mean depth, and mostly too deep. It gave no value for 1 more, which may be the harder ones. The tests of the method as it's run here weren't blind: the calculation, and our rules for which values count, were refined after results on those cases had been seen, though nothing was fitted to them. With earlier builds and no larger supercell, a blind test missed our pass mark on 15 acceptors, whose depths were 0.20 eV from measured ones on average (75% of the mean depth), and mostly too large. Formation energies were checked only for 8 interstitial 3d metals in Si, and were 0.43 eV (16%) from measured ones on average, and mostly too low.", "formation_energies": "They are VASP's, all lowered by 0.02 eV, which is our DFT code's difference from it on single points at a charge of −1, each with its own elements. That is because VASP's PAW files here are lighter."}, "values": {"host_band_gap_in_HSE06_eV": 1.16, "stable_charges": [0, -1], "transition_levels": [{"charges": "0/-1", "above_valence_band_eV": 0.11, "below_conduction_band_eV": 1.05}], "formation_energy_with_fermi_level_at_valence_band_top_eV": {"0": 1.25, "-1": 1.36}, "formation_energy_with_fermi_level_in_mid_gap_eV": 0.78, "growth_for_these_energies": {"favours_the_defect": "most", "chemical_potentials_from_elements_at_0_K_eV": {"Bi": -0.08, "Se": -1.31}, "in_equilibrium_with": ["solid InBi from the Materials Project"]}, "unpaired_electrons": {"0": 1, "-1": 0}}, "bader_charges": {"method": "Bader's partition of r²SCAN+rVV10's density in our DFT code, on VASP's structures and spins, in units of e. They are usually much smaller than formal charges.", "by_the_cell's_charge": {"0": {"guest": -0.13, "atom_that_it_replaces": -0.77, "nearest_neighbours": [{"element": "In", "count": 3, "mean_charge": 0.56, "in_the_perfect_crystal": 0.77}]}, "−1": {"guest": -0.17, "atom_that_it_replaces": -0.77, "nearest_neighbours": [{"element": "In", "count": 3, "mean_charge": 0.53, "in_the_perfect_crystal": 0.77}]}}}, "second_code": {"method": "Our DFT code repeated the stable states in r²SCAN+rVV10 as single points on VASP's structures and spins, with its own PAW files and its own energies of the elements. It then searched each for a lower electronic state, with the spin free and the atoms held. The structures, the band edges, any change in a larger supercell and any hydrogen-like estimate are taken from the first calculation, so those aren't checked.", "levels_above_valence_band": {"(0/−1)": {"VASP_eV": 0.11, "dft_eV": 0.11, "difference_as_percent_of_the_gap": 0.3}}, "formation_energy_from_the_elements_in_mid_gap": {"VASP_eV": 2.03, "dft_eV": 2.01, "difference_as_percent": -0.9}, "search_by_charge": {"0": "It found no state more than 0.05 eV lower.", "−1": "It found no state more than 0.05 eV lower."}}}, "HSE06": {"method": {"name": "HSE06 supercell at one k-point, with the atoms relaxed from where r²SCAN+rVV10 left them after a search in PBEsol, and corrected for its size, with r²SCAN+rVV10's changes of energy in a larger supercell of 128 atoms at four k-points", "program": "Our DFT code, after the semilocal runs in VASP 6.6.1, with our own scripts for the search, the relaxations and the size correction", "known_error": "As it's run here, 22 levels of single acceptors were 0.12 eV from measured ones on average, or 29% of their mean depth. It gave no value for 2 more, which may be the harder ones. The tests of the method as it's run here weren't blind: the calculation, and our rules for which values count, were refined after results on those cases had been seen, though nothing was fitted to them."}, "values": {"host_band_gap_eV": 1.15, "stable_charges": [0, -1], "transition_levels": [{"charges": "0/-1", "above_valence_band_eV": 0.22, "below_conduction_band_eV": 0.93, "doubt": "Its hole may be widely spread, which in so small a cell makes it too deep"}]}}, "DD-RSH-CAM": {"method": {"name": "DD-RSH-CAM supercell at one k-point, with the atoms relaxed from where r²SCAN+rVV10 left them after a search in PBEsol, and corrected for its size, with r²SCAN+rVV10's changes of energy in a larger supercell of 128 atoms at four k-points", "program": "Our DFT code, after the semilocal runs in VASP 6.6.1, with our own scripts for the search, the relaxations and the size correction", "known_error": "As it's run here, 20 levels of single acceptors were 0.53 eV from measured ones on average, or 122% of their mean depth, and mostly too deep. We count that as a miss. It gave no value for 4 more, which may be the harder ones. The tests of the method as it's run here weren't blind: the calculation, and our rules for which values count, were refined after results on those cases had been seen, though nothing was fitted to them."}, "values": {"stable_charges": null, "transition_levels": null}}}, "agreement": "The functionals r²SCAN+rVV10 and HSE06 agree that this defect can turn negative (an acceptor level), and that it is stable at a charge of 0 and −1. A level counts here however deep it is, and needn't dope the crystal. The defect has no settled list of charges in DD-RSH-CAM. The one level that can be compared is (0/−1): r²SCAN+rVV10 and HSE06 put it 9% and 19% of the way up their gaps, and differ by 10% of the gap. Levels that aren't settled in DD-RSH-CAM are left out of this comparison, and may differ more. These results aren't independent: the hybrids start from r²SCAN+rVV10's structures and spins, or from each other's, and try no other charge, and r²SCAN+rVV10 takes HSE06's band edges.", "formation_energy_from_the_elements_in_mid_gap": {"about": "The guest comes from its element at 0 K, and any atom that it replaces returns to its own, so no compound limits their chemical potentials. The Fermi level is in the middle of HSE06's gap, and each method has its own lowest charge there. The elements have r²SCAN's structures and magnetic orders in each method, but for weak moments and moves worth under 0.05 eV, and any change that r²SCAN found in a larger supercell is added in each. Unless it's noted otherwise, the r²SCAN and rev-vdW-DF2 values are VASP's, shifted by our DFT code's difference from it on single points in r²SCAN. The HSE06 value comes from the same code and supercells as its levels, with no dispersion forces. The rev-vdW-DF2 value comes from single points in VASP on r²SCAN's structures and spins, at each charge within 0.5 eV of the lowest in r²SCAN. HSE06's and rev-vdW-DF2's formation energies haven't been checked against measurements.", "r²SCAN+rVV10": {"program": "VASP, shifted towards our DFT code", "charge": -1, "energy_eV": 2.01}, "HSE06": {"program": "our DFT code", "charge": -1, "energy_eV": 2.06, "by_charge_with_fermi_level_at_valence_band_top_eV": {"0": 2.41, "−1": 2.63}}, "rev-vdW-DF2": {"program": "VASP, shifted towards our DFT code", "charge": -1, "energy_eV": 1.81}, "agreement": {"on_the_sign": "they agree", "spread_eV": 0.25, "spread_as_percent_of_the_mean_size": 13}}, "explaining_quantities": {"about": "These are for the first supercell, and the charges that came out stable, except those whose energy is only an estimate. Each functional relaxes from the last one's structure, and stops once it's predicted to gain under 8 meV more (16 in r²SCAN, after its first step), so distances may be a few hundredths of an Å off its own minimum, or still the last one's. One k-point can split bonds that should be equal, by as much as 6% for a soft centre in a narrow gap, and so a splitting of that size doesn't show a real distortion. A guest's move off its site may be false too. Orbitals are Kohn–Sham ones at the supercell's one k-point, which misses the band edges, and count from that functional's own valence-band top with no correction for the cell's charge, so they aren't transition levels. The nearest atoms needn't all be bonded.", "host_band_edges_on_r²SCAN+rVV10's_structure_with_the_mean_potentials_aligned": {"r²SCAN+rVV10": {"valence_band_top_eV": 0.0, "conduction_band_bottom_eV": 0.79}, "HSE06": {"valence_band_top_eV": -0.2, "conduction_band_bottom_eV": 0.96}}, "host_static_permittivity_in_r²SCAN_principal_values": [7.6, 10.7, 10.7], "r²SCAN+rVV10": {"moments_and_shares": "within VASP's atomic spheres", "nearest_atoms_of_the_replaced_atom_Å": {"In": [2.65, 2.65, 2.65]}, "by_charge": {"0": {"nearest_atoms_Å": {"In": [2.84, 2.84, 2.85], "Se": [3.52, 3.53, 3.54]}, "guest_off_its_site_Å": 0.44, "largest_move_of_a_host_atom_Å": 0.1, "the_cell's_moment_μB": 1, "moment_on_the_guest_μB": 0.12, "highest_filled_orbital": {"eV": 0.01, "percent_on_the_guest": 12}, "lowest_empty_orbital": {"eV": 0.14, "percent_on_the_guest": 15}}, "-1": {"nearest_atoms_Å": {"In": [2.84, 2.84, 2.85], "Se": [3.51, 3.52, 3.53]}, "guest_off_its_site_Å": 0.5, "largest_move_of_a_host_atom_Å": 0.09, "the_cell's_moment_μB": 0, "highest_filled_orbital": {"eV": 0.05, "percent_on_the_guest": 12}, "lowest_empty_orbital": {"eV": 1.73, "percent_on_the_guest": 2}}}}, "HSE06": {"moments_and_shares": "Hirshfeld's and Voronoi's, in our DFT code", "nearest_atoms_of_the_replaced_atom_Å": {"In": [2.64, 2.64, 2.64]}, "by_charge": {"0": {"nearest_atoms_Å": {"In": [2.82, 2.82, 2.83]}, "guest_off_its_site_Å": 0.41, "largest_move_of_a_host_atom_Å": 0.09, "the_cell's_moment_μB": 1, "moment_on_the_guest_μB": 0.17, "highest_filled_orbital": {"eV": 0.01, "percent_on_the_guest": 10}, "lowest_empty_orbital": {"eV": 0.35, "percent_on_the_guest": 15}}, "-1": {"nearest_atoms_Å": {"In": [2.81, 2.82, 2.82]}, "guest_off_its_site_Å": 0.49, "largest_move_of_a_host_atom_Å": 0.09, "the_cell's_moment_μB": 0, "highest_filled_orbital": {"eV": 0.06, "percent_on_the_guest": 10}, "lowest_empty_orbital": {"eV": 2.14, "percent_on_the_guest": 2}}}}, "DD-RSH-CAM": {"moments_and_shares": "Hirshfeld's and Voronoi's, in our DFT code", "nearest_atoms_of_the_replaced_atom_Å": {"In": [2.64, 2.64, 2.64]}, "by_charge": {"0": {"is_settled": false, "nearest_atoms_Å": {"In": [2.83, 2.83, 2.84]}, "guest_off_its_site_Å": 0.41, "largest_move_of_a_host_atom_Å": 0.1, "the_cell's_moment_μB": 1, "moment_on_the_guest_μB": 0.18, "highest_filled_orbital": {"eV": -0.01, "percent_on_the_guest": 11}, "lowest_empty_orbital": {"eV": 0.61, "percent_on_the_guest": 16}}, "-1": {"is_settled": false, "no_atom_moved_in_this_functional": true, "nearest_atoms_Å": {"In": [2.83, 2.83, 2.84], "Se": [3.52]}, "guest_off_its_site_Å": 0.5, "largest_move_of_a_host_atom_Å": 0.09, "the_cell's_moment_μB": 0, "highest_filled_orbital": {"eV": 0.04, "percent_on_the_guest": 11}, "lowest_empty_orbital": {"eV": 2.39, "percent_on_the_guest": 1}}}}}, "structure": {"host": {"relaxed_in": "r²SCAN+rVV10", "relaxed_by": "our DFT code", "cell": {"a": 4.019, "c": 25.252}, "sites": [["In", "3a", 0, 0, 0], ["In", "3a", 0, 0, 0.1103], ["Se", "3a", 0, 0, 0.2832], ["Se", "3a", 0, 0, 0.4938]], "starting_structure": "a calculated one from the Materials Project"}, "defect_in_r²SCAN+rVV10": {"supercell_vectors_Å": [[-8.038, 2.32, -8.417], [-2.01, -8.122, -8.417], [-10.048, 1.16, 8.417]], "the_16_nearest_atoms_from_the_guest_by_charge_Å": {"0": [["In", 0.0, -2.31, -1.65], ["In", -2.0, 1.16, -1.66], ["In", 2.0, 1.19, -1.64], ["Se", -2.01, 1.15, 2.65], ["Se", 2.02, 1.16, 2.65], ["Se", -0.01, -2.33, 2.67], ["Se", 2.04, -3.52, -0.45], ["Se", -2.04, 3.53, -0.46], ["Se", -4.09, 0.0, -0.45], ["Se", 4.09, 0.02, -0.46], ["Se", -2.04, -3.56, -0.48], ["Se", 2.05, 3.57, -0.44], ["In", 0.0, 2.32, 3.91], ["In", 2.02, -1.17, 3.91], ["In", -2.03, -1.17, 3.93], ["In", 4.01, -2.31, -1.71]], "-1": [["In", 0.01, -2.26, -1.72], ["In", 1.96, 1.16, -1.71], ["In", -1.96, 1.13, -1.73], ["Se", 2.04, 1.17, 2.6], ["Se", -2.04, 1.17, 2.62], ["Se", -0.01, -2.36, 2.63], ["Se", 2.04, -3.51, -0.5], ["Se", -2.03, 3.52, -0.53], ["Se", -4.07, 0.0, -0.52], ["Se", 4.08, 0.02, -0.51], ["Se", -2.03, -3.54, -0.54], ["Se", 2.04, 3.55, -0.49], ["In", 0.0, 2.33, 3.85], ["In", 2.02, -1.17, 3.85], ["In", -2.03, -1.16, 3.87], ["In", 4.01, -2.3, -1.77]]}}}, "notes": {"on all the methods": ["Charges from +1 to −1 were calculated, in a supercell of 48 atoms whose images lie 11.9 Å apart. There, at one mean-value k-point, away from Γ, VASP relaxed 48 defect structures with PBEsol, and then, with r²SCAN+rVV10, the best at each charge that the defect held. A relaxation stops, often at its first step in the second functional, once it is predicted to gain under 4 meV more in the first or 8 meV in the second (16 after its first step), and that gain is counted. One that runs out of steps may have up to 50 meV left. The size correction (after Kumagai and Oba) uses a static permittivity of 7.6 to 10.7 by axis. Of the structures in PBEsol, 28 began from random distortions on the reported site, at charges of +1, 0 and −1, and nine of these came to no usable end. Where PBEsol left other forms near the best there, the lowest few were relaxed in r²SCAN+rVV10 too. That stage found no clearly lower state that is counted. Each of two sites of Se had its own search through the charges. The numbers here are for the site Se2, on which the defect costs least in r²SCAN+rVV10, to within 0.05 eV, at a charge of 0.", "An element's sites are numbered in the order in which the structure lists them.", "Every value leaves out spin–orbit coupling, which in r²SCAN+rVV10 narrows the host's gap by 0.02 eV (3%).", "The host was relaxed with its symmetry kept. On a coarser k-mesh that both codes took, VASP's gap with the supercell's PAW files differs from our DFT code's in HSE06 by −0.017 eV (−1.5%), and in DD-RSH-CAM by −0.008 eV (−0.5%).", "DD-RSH-CAM's share of exact exchange comes from the electronic permittivity in r²SCAN, and wasn't made self-consistent. Fitted to the screening in the random-phase approximation on r²SCAN's bands, its inverse range is 1.18 Å⁻¹.", "The search can still miss a lower structure. In 91 settled defects of a random sample, twelve further random starting structures at each charge that they held lowered the least energy at some Fermi level by over 0.1 eV in 11, in r²SCAN's first supercell. The median of those falls was 0.4 eV (17% of the gap), and the largest 1.9 eV. Counting unstable charges too, 27 of 424 states fell by over 0.1 eV. This record's values include no such further random structures.", "To scale any error here, 0.1 eV is 8.7% of this crystal's gap in HSE06. The tests and other runs of ours that the methods' notes cite mostly used earlier builds of the programs."], "on r²SCAN+rVV10": ["Aligned by the mean electrostatic potential, HSE06's valence-band top lies 0.20 eV below r²SCAN+rVV10's, and its conduction-band bottom 0.17 eV above r²SCAN+rVV10's, whose gap is 0.79 eV with the supercell's settings. Unless it is said below, a deep level stays put while those edges move, so its depth changes by that edge's shift.", "With r²SCAN+rVV10, VASP also relaxed the states that are stable or nearly so in a larger supercell, of 128 atoms whose images lie 16.1 Å apart, and corrected them likewise. That changed their energies by +0.29 eV at +1, +0.13 eV at 0 and +0.02 eV at −1. In that cell they and the perfect crystal were last relaxed with four k-points in place of one, which by itself changed their energies by up to 0.01 eV, except that a state with a trapped or a widely spread carrier kept one, and takes that change from a state without it. The results include those changes, while the structures are the first cell's. Any other charge takes the change of the nearest one that was repeated. Counting from the valence-band top, the first cell alone gave (0/−1) at 0.22 eV. A still larger cell might move (0/−1) by up to as much again, either way.", "At a charge of 0 the hole has a wide orbital made of the band's own states, so that hole's energy is counted from the valence-band top, and moves with it from r²SCAN to HSE06.", "At a charge of −1, it has 3 In at 2.84 Å, where Se had 3 In at 2.64 Å, and lies 0.5 Å off the site. At a charge of 0, with one unpaired electron, it has 3 In at 2.84 Å, where Se had 3 In at 2.64 Å, and lies 0.4 Å off the site.", "Spin–orbit coupling is left out, and could move a level in the 6p shell of Bi by half an eV or more, though hardly one in its 6s shell.", "The levels on the other site are only for information, and are from r²SCAN+rVV10's energies in the first supercell, counted from HSE06's valence-band top. On Se1 it costs 0.04 eV more in mid-gap, and has (0/−1) at 0.25 eV.", "With the Fermi level at the valence-band top, the formation energy is 1.49 eV at a charge of +1. By these runs that charge is never stable, and in a larger cell the defect may not keep it.", "The chemical potentials rest on energies at 0 K in r²SCAN+rVV10, by our DFT code, of the elements, the host and any competing phases, each relaxed within its symmetry and searched for lower magnetic states in small cells. Those phases were picked from lists of known and predicted crystals by earlier calculations and learned potentials' estimates, so one may have been missed. Unmeasured cells that seem to be only the host with a little of the guest weren't counted.", "The formation energy depends only on the difference between the two chemical potentials, and other pairs may give the same.", "Only the nearest neighbours are listed, so longer bonds may be left out."], "on HSE06": ["Our DFT code then relaxed the perfect cell and three of the defect's structures in HSE06, on the same lattice but without dispersion forces. The perfect cell's atoms moved by up to 0.02 Å, which gained 0.04 eV, and the defect's structures were given the same moves beforehand. The valence-band top and the gap of 1.15 eV are HSE06's by our DFT code for the crystal's own cell, whose atoms were relaxed likewise, but on a k-mesh and with its symmetry kept. That narrowed the gap by 0.01 eV.", "A carrier is widely spread in the hybrid. In so small a cell such a hole's exchange with itself and the size correction tend to make its level too deep, and it may really be shallow.", "At each structure's end our DFT code searched for a lower electronic state, with the net spin free. The atoms were held in that search, so it can miss a state that is lower only once they have moved. For the states that count it found none more than 0.03 eV lower.", "With r²SCAN+rVV10, VASP also relaxed the states that are stable or nearly so in a larger supercell, of 128 atoms whose images lie 16.1 Å apart, and corrected them likewise. That changed their energies by +0.29 eV at +1, +0.13 eV at 0 and +0.02 eV at −1. In that cell they and the perfect crystal were last relaxed with four k-points in place of one, which by itself changed their energies by up to 0.01 eV, except that a state with a trapped or a widely spread carrier kept one, and takes that change from a state without it. HSE06 wasn't run in that cell, and its energies at those charges are given the same changes. A still larger cell might move a level by up to as much again, either way. Any other charge takes the change of the nearest one that was repeated.", "As the Fermi level rises through the gap, the defect's charge goes from 0 to −1. (0/−1) lies 0.22 eV above the valence-band top and 0.93 eV below the conduction-band bottom. No positive state was found to be stable in the gap (though the crossing (+1/0) lies only 0.14 eV inside the valence band).", "Counting from the valence-band top, the study from r²SCAN+rVV10's energies, in HSE06's gap of 1.16 eV on r²SCAN's structure, has (0/−1) at 0.11 eV.", "At a charge of −1, it has 3 In at 2.82 Å, where Se had 3 In at 2.63 Å, and lies 0.5 Å off the site. At a charge of 0, with one unpaired electron, it has 3 In at 2.82 Å, where Se had 3 In at 2.63 Å, and lies 0.4 Å off the site.", "The defect's own relaxation in HSE06 gained 0.01 eV at +1, 0.01 eV at 0 and 0.00 eV at −1. At a charge of 0 a carrier has a wide orbital, which in so small a cell gains up to 0.09 eV too much by exchange with itself, so it may be bound that much less.", "The following capture's numbers are only for information, and aren't settled, since a carrier has a wide orbital, which so small a cell confines. At a charge of 0 the defect can capture an electron from the conduction-band bottom, which frees 0.93 eV. The atoms then move, by 2.3 amu^½ Å in mass-weighted distance, and give 0.10 eV to phonons, so the emission peaks at 0.83 eV. Of that relaxation, 0.05 eV is the correction for the cell's size, mostly for the ions' polarisation beyond it. The motion and its forces are only those within the cell. They relax too little within the cell for the phonons' energy to be told from noise, but by a classical estimate the band is 0.17 eV wide at half its height at 300 K. As it came, that energy is 17 meV, for a Huang–Rhys factor of 5.7, which is only for information. The two states' parabolas cross 1.8 eV up, which is the classical barrier to capture without light. Any error in HSE06's gap passes into these energies.", "Spin–orbit coupling is left out, and could move a level in the 6p shell of Bi by half an eV or more, though hardly one in its 6s shell.", "The levels on the other site are only for information, and are from r²SCAN+rVV10's energies in the first supercell, counted from HSE06's valence-band top. On Se1 it costs 0.04 eV more in mid-gap, and has (0/−1) at 0.25 eV.", "Only the nearest neighbours are listed, so longer bonds may be left out."], "on DD-RSH-CAM": ["Our DFT code then relaxed the perfect cell and three of the defect's structures in DD-RSH-CAM, on the same lattice but without dispersion forces. The perfect cell's atoms moved by up to 0.01 Å, which gained 0.04 eV, and the defect's structures were given the same moves beforehand. The valence-band top and the gap of 1.45 eV are DD-RSH-CAM's by our DFT code for the crystal's own cell, whose atoms were relaxed likewise, but on a k-mesh and with its symmetry kept. That narrowed the gap by 0.03 eV. DD-RSH-CAM's share of exact exchange falls from 100% at short range to 14% at long range, which is the inverse of the crystal's electronic permittivity, and is half way between at 0.4 Å.", "At each structure's end our DFT code searched for a lower electronic state, with the net spin free. The atoms were held in that search, so it can miss a state that is lower only once they have moved. For the states that count it found none more than 0.03 eV lower.", "With r²SCAN+rVV10, VASP also relaxed the states that are stable or nearly so in a larger supercell, of 128 atoms whose images lie 16.1 Å apart, and corrected them likewise. That changed their energies by +0.29 eV at +1, +0.13 eV at 0 and +0.02 eV at −1. In that cell they and the perfect crystal were last relaxed with four k-points in place of one, which by itself changed their energies by up to 0.01 eV, except that a state with a trapped or a widely spread carrier kept one, and takes that change from a state without it. DD-RSH-CAM wasn't run in that cell, and its energies at those charges are given the same changes. A still larger cell might move a level by up to as much again, either way. Any other charge takes the change of the nearest one that was repeated.", "Its levels in DD-RSH-CAM aren't settled, since at a charge of 0 a carrier has a wide orbital, which in so small a cell gains up to 0.2 eV too much by exchange with itself.", "Counting from the valence-band top, the study from r²SCAN+rVV10's energies, in HSE06's gap of 1.2 eV, has (0/−1) at 0.11 eV. That puts (0/−1) 1.05 eV below HSE06's conduction-band bottom.", "These further numbers aren't settled. By DD-RSH-CAM's own states, at +1, 0 and −1, (0/−1) lies 0.34 eV above the valence-band top. The energy of so spread a hole depends on the cell. At its one k-point, the perfect crystal's highest filled level lies 0.18 eV below the valence-band top, and the hole gains up to 0.22 eV by exchange with itself."]}, "run_times": ["HSE06 single point, with a search for lower states, in our DFT code, 2 runs (48 atoms): 82 to 154 s each on 8 vCPUs (AMD EPYC).", "HSE06 relaxation, with a search for lower states, in our DFT code, 4 runs (48 atoms): 122 to 393 s each on 8 vCPUs (AMD EPYC, Intel Xeon).", "HSE06 band edges of the host in our DFT code (4 atoms): 7 s on 16 vCPUs (AMD EPYC).", "HSE06 relaxation of the host's own cell in our DFT code (4 atoms): 19 s on 8 vCPUs (Intel Xeon).", "HSE06 band edges of the host in our DFT code (4 atoms): 14 s on 8 vCPUs (Intel Xeon).", "DD-RSH-CAM single point, with a search for lower states, in our DFT code (48 atoms): 212 s on 8 vCPUs (AMD EPYC).", "DD-RSH-CAM relaxation, with a search for lower states, in our DFT code, 4 runs (48 atoms): 170 to 756 s each on 8 vCPUs (AMD EPYC, Intel Xeon).", "DD-RSH-CAM band edges of the host in our DFT code (4 atoms): 10 s on 16 vCPUs (AMD EPYC).", "DD-RSH-CAM relaxation of the host's own cell in our DFT code (4 atoms): 23 s on 8 vCPUs (Intel Xeon).", "DD-RSH-CAM band edges of the host in our DFT code (4 atoms): 13 s on 8 vCPUs (AMD EPYC).", "HSE06 single point of a reference in our DFT code, 2 runs (2 to 3 atoms): 16 to 17 s each on 8 vCPUs (AMD EPYC).", "r²SCAN+rVV10 single point, with a search for lower states, in our DFT code, 3 runs (48 atoms): 46 to 170 s each on 8 vCPUs (AMD EPYC, Intel Xeon).", "r²SCAN+rVV10 single point of a reference in our DFT code, 2 runs (2 to 3 atoms): 3 to 14 s each on 8 vCPUs (AMD EPYC, Intel Xeon)."]}